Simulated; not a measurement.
{"formula": "Sr3PdIn2", "space_group": "Pnma", "property": "electric field gradients and quadrupole couplings", "method": {"name": "r²SCAN", "program": "our DFT code", "known_error": "In our tests on 74 crystals, 83 quadrupole couplings of various elements lay typically 10% from the measured ones, and within 25% four times in five, though small ones can be far off."}, "notes": ["The gradients are for atoms at rest. Vzz is the tensor's principal value of largest size. A coupling is the size of eQVzz/h, for the isotope's tabulated quadrupole moment Q (Stone, IAEA, INDC(NDS)-0833, 2021). A site's number counts its element's sites in the structure's order.", "Spin–orbit coupling is left out, which can move the gradients at and beside In. In our tests it moved some heavy elements' by next to nothing, and Bi's in Bi₂Se₃ by over half.", "The gradient at Pd is what is left of large parts that cancel. In our repeats of gradients over 0.3 × 10²¹ V/m² that passed our other checks, our DFT code's and VASP's sizes differed by over a quarter at 3 of 36 sites of Pd and 12 of 55 of Pt."], "caution": "Some of these results are doubtful; see the notes after them.", "values": {"sites": {"Sr1": {"Vzz_1e21_V_per_m2": 2.51, "asymmetry": 0.02, "isotope": "87Sr", "quadrupole_coupling_size_MHz": 18.5, "highest_NQR_line_MHz": 3.08}, "Sr2": {"Vzz_1e21_V_per_m2": -3.69, "asymmetry": 0.43, "isotope": "87Sr", "quadrupole_coupling_size_MHz": 27.2, "highest_NQR_line_MHz": 4.47}, "Sr3": {"Vzz_1e21_V_per_m2": 5.49, "asymmetry": 0.37, "isotope": "87Sr", "quadrupole_coupling_size_MHz": 40.5, "highest_NQR_line_MHz": 6.67}, "Pd": {"Vzz_1e21_V_per_m2": 7.86, "asymmetry": 0.37, "isotope": "105Pd", "quadrupole_coupling_size_MHz": 125, "highest_NQR_line_MHz": 36.6}, "In1": {"Vzz_1e21_V_per_m2": -7.11, "asymmetry": 0.79, "Vzz_axis": "at 24° to its shortest bond (to Pd)", "isotope": "115In", "quadrupole_coupling_size_MHz": 133, "highest_NQR_line_MHz": 21.0}, "In2": {"Vzz_1e21_V_per_m2": 10.5, "asymmetry": 0.04, "Vzz_axis": "at 84° to its shortest bond (to Pd)", "isotope": "115In", "quadrupole_coupling_size_MHz": 197, "highest_NQR_line_MHz": 32.8}}}, "structure": {"cell": {"a": 13.302, "b": 4.657, "c": 13.166}, "sites": [["Sr", "4c", 0.0533, 0.25, 0.1197], ["Sr", "4c", 0.2198, 0.25, 0.7992], ["Sr", "4c", 0.3911, 0.25, 0.053], ["Pd", "4c", 0.12, 0.25, 0.3712], ["In", "4c", 0.2926, 0.25, 0.4975], ["In", "4c", 0.4733, 0.25, 0.804]], "relaxed_in": "r²SCAN", "starting_structure": "a calculated one from the Alexandria database"}, "ground_state": {"method": "r²SCAN", "program": "our DFT code", "energy_above_hull_meV_per_atom": 50, "magnetic_order": "none"}, "notes_on_the_results": {"notes": ["By Löwdin's projections, In1's p orbital along the axis of Vzz holds 0.84 electrons, and the two across it 0.79 each on average; In2's p orbital along the axis of Vzz holds 0.74 electrons, and the two across it 0.81 each on average. These counts move charge from anions to cations, so they compare only between sites with like neighbours, and to about 0.03 electron. In our tests an imbalance of under 0.2 electron followed the gradient poorly.", "At Sr1, Sr2, Sr3 and Pd, a coarser mesh of k-points may change the gradient by up to a quarter, or by 0.04 × 10²¹ V/m² where it is small."]}, "run_times": {"this_property": ["Our DFT code, r²SCAN single point with electric field gradients, 2 runs (24 atoms): 15 s (108 k-points) and 86 s (264 k-points) on 16 vCPUs.", "Our DFT code, r²SCAN single point (24 atoms, 108 k-points): 22 s on 16 vCPUs (AMD EPYC).", "Together these used 33 vCPU-minutes."]}}